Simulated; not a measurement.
{"material": "amorphous Al₇₃Si₂₇ oxynitride with 47% N", "family": "silicate glasses and oxynitrides", "design": {"base": "Al", "second": "Si", "second_percent": 27, "third": null, "third_percent": 0, "fourth": null, "fourth_percent": 0, "nitrogen": 47}, "nominal_atomic_percent": {"Al": 31.41, "N": 26.78, "O": 30.19, "Si": 11.62}, "method": "One cell of this glass, which learned potentials quenched from the melt and DFT then relaxed. One cell's values scatter about the glass's. Springs kept the hot anions from pairing. So fast a quench leaves more disorder than a real glass has, and the composition may really crystallise or unmix. VASP then calculated the cells in r²SCAN+rVV10 at one k-point, without spin. A cell counts as relaxed if no force is over 0.15 eV/Å. A learned potential proposes how the ions follow a strain or a field, and directions in which it slides are pinned. That can leave one cell's modulus a fifth too high. The moduli are Voigt's averages, an upper bound. Neighbours are counted within 1.32 times the cation's usual distance to its three nearest anions, and their means are over the cations. The mean bond length averages each kind of bond's median. The formation energy is from the elements' crystals and molecules, whose runs had their own cutoff and k-meshes, with no correction. The electrons' responses are plain r²SCAN's. The spectrum is of independent electrons on a finer mesh, with the empty bands raised by HSE06's shift. Tauc's line is fitted where α is 30,000 to 200,000 per cm, and no gap is given where it ends well below the cells' lowest transitions. The index is at 633 nm, from ε∞ in a finite field, with that spectrum's dispersion.", "check_against_measurements": {"summary": "Against measurements on dense films and bulk glasses of oxides and oxynitrides, this method's mean error, and its root-mean-square error in a change, were: density 1% low and 5% (45 cases); Young's modulus 18% low and 21% (29 cases); index 1% high and 3% (34 cases); dielectric constant κ 3% low and 37% (76 cases); Tauc gap 13% low and 23% (31 cases, and 1 with no value). Over amorphous materials of all sorts, they were 1% high and 2% for 50 bond lengths, and 1% high and 13% for 53 coordination numbers. No formation energy or thermal conductivity was compared.", "properties": {"density": {"bar": "met", "least_change_taken_as_resolved": "12%"}, "Young's modulus": {"bar": "missed, with an error in a change of 21% (23% among films), against a bar of 11% and 64% for predicting no change", "least_change_taken_as_resolved": "26%"}, "refractive index": {"bar": "missed, with an error in a change of 4.1% among films, against a bar of 3.5% and 19% for predicting no change", "least_change_taken_as_resolved": "7%"}, "dielectric constant κ": {"bar": "missed, with an error in a change of 37% (45% among films), against a bar of 15% and 90% for predicting no change", "least_change_taken_as_resolved": "57%"}, "Tauc gap": {"bar": "missed, with an error in a change of 23%, against a bar of 9% and 39% for predicting no change", "least_change_taken_as_resolved": "26%"}, "mean bond length": {"bar": "missed, with an error in a change of 2.7% among films, against a bar of 2% and 22% for predicting no change", "least_change_taken_as_resolved": "4%"}, "mean coordination number": {"bar": "missed, with an error in a change of 13% (15% among films), against a bar of 10% and 69% for predicting no change", "least_change_taken_as_resolved": "17%"}}}, "atoms_in_the_cell": {"Al": 31, "N": 27, "O": 30, "Si": 12}, "density_g_per_cm3": 3.081, "youngs_modulus_gpa": 194.227, "mean_coordination": 4.302, "mean_bond_length_angstrom": 1.813, "formation_energy_ev_per_atom": -2.212, "static_dielectric_constant": 9.813, "refractive_index": 1.855, "tauc_gap_ev": 4.777, "bulk_modulus_gpa": 148.553, "shear_modulus_gpa": 75.746, "electronic_dielectric_constant": 3.363, "hse06_gap_between_levels_at_gamma_ev": 4.286, "failures": [], "structure_from_the_learned_potential": {"cubic_cell_side_angstrom": 10.321, "positions_angstrom": {"Al": [[3.68, 8.081, 6.735], [4.911, 9.08, 2.215], [9.215, 5.65, 9.049], [7.857, 8.709, 3.195], [0.601, 7.072, 2.194], [10.298, 8.793, 9.021], [5.451, 2.77, 6.299], [2.767, 8.38, 4.235], [7.36, 7.529, 0.41], [10.222, 3.718, 2.288], [8.18, 9.68, 5.916], [1.456, 1.041, 8.431], [3.076, 3.744, 7.829], [4.312, 0.711, 8.176], [0.813, 10.213, 3.209], [6.455, 6.949, 7.63], [1.852, 1.863, 5.459], [5.423, 6.414, 2.805], [7.478, 4.262, 1.024], [7.003, 9.63, 9.112], [5.289, 10.203, 4.93], [9.488, 2.792, 9.504], [1.822, 5.991, 9.481], [7.735, 4.236, 7.14], [2.385, 10.075, 0.565], [4.433, 4.094, 0.72], [8.524, 6.162, 2.713], [0.243, 4.351, 6.798], [6.763, 4.25, 4.347], [6.005, 2.428, 9.129], [3.403, 7.146, 1.283]], "N": [[1.898, 7.894, 6.202], [4.277, 2.699, 1.938], [9.092, 10.319, 2.296], [6.497, 7.989, 2.061], [1.794, 5.146, 7.538], [0.289, 6.996, 8.631], [9.67, 8.743, 5.451], [7.111, 4.992, 2.671], [8.77, 1.181, 5.935], [4.964, 0.308, 3.194], [2.068, 0.694, 2.107], [6.941, 2.582, 7.577], [0.707, 9.323, 0.312], [10.024, 6.007, 6.079], [1.426, 0.139, 4.974], [3.019, 4.179, 9.789], [9.355, 3.981, 8.119], [9.208, 7.756, 1.968], [3.916, 8.908, 0.604], [8.955, 3.014, 0.969], [3.907, 7.665, 2.993], [6.308, 4.589, 6.097], [8.476, 8.92, 9.971], [9.573, 2.381, 3.377], [6.095, 7.95, 9.26], [0.596, 9.941, 7.718], [4.796, 6.696, 6.835]], "O": [[4.469, 2.565, 8.273], [1.269, 8.396, 3.206], [5.809, 0.655, 9.352], [0.442, 3.016, 5.638], [3.346, 7.002, 9.325], [6.997, 9.566, 4.614], [7.696, 7.744, 6.611], [8.803, 1.308, 8.919], [7.59, 5.727, 8.18], [2.887, 0.647, 9.375], [4.961, 5.439, 4.215], [6.096, 3.683, 0.038], [2.211, 2.126, 7.215], [2.621, 2.564, 4.086], [1.6, 3.318, 1.723], [4.064, 9.012, 5.309], [3.933, 3.986, 6.249], [10.171, 5.43, 2.732], [8.128, 7.023, 4.22], [4.109, 9.192, 8.062], [4.932, 0.98, 6.343], [5.873, 2.638, 4.336], [0.887, 2.281, 9.64], [1.782, 6.583, 1.006], [0.467, 4.747, 10.19], [8.163, 5.829, 0.306], [4.603, 5.767, 1.294], [8.392, 3.811, 5.271], [7.398, 10.132, 7.466], [6.965, 1.849, 2.137]], "Si": [[8.075, 1.355, 7.461], [8.945, 7.217, 5.647], [5.477, 1.863, 2.875], [0.79, 9.364, 6.124], [8.594, 1.683, 2.16], [2.745, 2.165, 2.541], [9.499, 9.201, 1.025], [1.594, 3.579, 0.073], [9.302, 2.48, 5.027], [1.017, 6.616, 7.032], [4.397, 8.246, 9.426], [4.858, 5.349, 5.855]]}}, "structure_relaxed_by_dft": {"cubic_cell_side_angstrom": 10.307, "positions_angstrom": {"Al": [[3.674, 8.081, 6.714], [4.913, 9.06, 2.211], [9.221, 5.631, 9.053], [7.856, 8.691, 3.193], [0.605, 7.059, 2.209], [10.284, 8.785, 9.008], [5.434, 2.773, 6.307], [2.772, 8.359, 4.215], [7.339, 7.512, 0.402], [10.213, 3.727, 2.29], [8.155, 9.645, 5.916], [1.454, 1.033, 8.424], [3.067, 3.738, 7.82], [4.301, 0.714, 8.165], [0.818, 10.206, 3.199], [6.451, 6.93, 7.624], [1.86, 1.868, 5.452], [5.422, 6.409, 2.797], [7.463, 4.254, 1.026], [6.998, 9.62, 9.11], [5.283, 10.201, 4.917], [9.474, 2.775, 9.494], [1.814, 5.984, 9.468], [7.735, 4.229, 7.129], [2.386, 10.065, 0.568], [4.427, 4.099, 0.709], [8.508, 6.156, 2.703], [0.238, 4.339, 6.78], [6.744, 4.254, 4.351], [6.006, 2.423, 9.116], [3.4, 7.132, 1.26]], "N": [[1.894, 7.879, 6.184], [4.273, 2.704, 1.927], [9.094, 0.003, 2.297], [6.498, 7.974, 2.052], [1.781, 5.136, 7.532], [0.291, 6.99, 8.619], [9.653, 8.722, 5.433], [7.098, 4.977, 2.67], [8.752, 1.163, 5.922], [4.949, 0.306, 3.18], [2.054, 0.713, 2.092], [6.936, 2.575, 7.562], [0.71, 9.315, 0.308], [10.008, 5.993, 6.07], [1.421, 0.15, 4.963], [3.012, 4.185, 9.769], [9.348, 3.96, 8.107], [9.208, 7.751, 1.989], [3.917, 8.903, 0.604], [8.942, 3.013, 0.97], [3.908, 7.644, 2.977], [6.294, 4.585, 6.105], [8.464, 8.897, 9.965], [9.55, 2.392, 3.371], [6.085, 7.933, 9.253], [0.593, 9.926, 7.701], [4.781, 6.688, 6.846]], "O": [[4.473, 2.571, 8.258], [1.273, 8.389, 3.208], [5.804, 0.653, 9.346], [0.442, 3.001, 5.634], [3.332, 6.996, 9.338], [6.983, 9.544, 4.599], [7.674, 7.737, 6.596], [8.779, 1.291, 8.919], [7.599, 5.722, 8.17], [2.887, 0.647, 9.363], [4.972, 5.441, 4.214], [6.088, 3.686, 0.029], [2.215, 2.114, 7.21], [2.615, 2.579, 4.078], [1.6, 3.334, 1.722], [4.059, 9.007, 5.291], [3.919, 3.984, 6.239], [10.161, 5.43, 2.737], [8.103, 7.001, 4.213], [4.105, 9.183, 8.045], [4.917, 0.983, 6.336], [5.866, 2.634, 4.324], [0.887, 2.278, 9.63], [1.775, 6.566, 1.011], [0.453, 4.745, 10.168], [8.153, 5.82, 0.316], [4.609, 5.763, 1.282], [8.371, 3.795, 5.287], [7.381, 10.11, 7.459], [6.954, 1.835, 2.118]], "Si": [[8.064, 1.347, 7.449], [8.927, 7.199, 5.633], [5.467, 1.857, 2.863], [0.783, 9.354, 6.104], [8.585, 1.682, 2.156], [2.745, 2.172, 2.533], [9.494, 9.18, 1.029], [1.593, 3.582, 0.068], [9.287, 2.471, 5.022], [1.01, 6.608, 7.021], [4.391, 8.238, 9.415], [4.848, 5.347, 5.854]]}}, "run_times": ["melt and quench on the learned potential PET-MAD-S 1.6 (with VASP's single points, to correct its pressure), 6 runs (100 to 102 atoms): 4,621 to 5,449 s each on 4 vCPUs (AMD EPYC).", "r²SCAN+rVV10 relaxation in VASP, 6 runs (100 to 102 atoms): 217 to 422 s each on 16 vCPUs (AMD EPYC).", "r²SCAN response to a field in VASP, 4 runs (100 to 102 atoms): 542 to 831 s each on 16 vCPUs (AMD EPYC).", "r²SCAN+rVV10 force constants in VASP, 4 runs (100 to 102 atoms): 393 to 699 s each on 16 vCPUs (AMD EPYC).", "r²SCAN+rVV10 elastic constants in VASP, 6 runs (100 to 102 atoms): 526 to 967 s each on 16 vCPUs (AMD EPYC).", "HSE06 levels in VASP, 4 runs (100 to 102 atoms): 86 to 131 s each on 16 vCPUs (AMD EPYC).", "r²SCAN optical spectrum in VASP, 4 runs (100 to 102 atoms): 351 to 581 s each on 16 vCPUs (AMD EPYC)."]}